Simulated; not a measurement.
{"series": "Scattering at the faces of AuAl (space group P2_1/m), flat and bare", "what_changes": "the face", "about": "These values are gathered from the members' own records, and the series may have further members that aren't given here. A pair of members is compared in the methods that have both. The methods disagree on it if two put it in opposite orders, each by more than any stated margin, and it's otherwise too close to tell if one is within that margin. Signs are counted likewise. A percentage is null where the mean size is within the margin. Agreement between methods doesn't show that they're right.", "quantities": [{"quantity": "drift_lost", "methods_and_checks": ["Plane-wave PAW DFT in the DFT code gave the probabilities with which the face reflects each Bloch state at the Fermi level of a half-infinite crystal into each other one. Boltzmann's equation then gave what that costs a current along the face, with the crystal's own band velocities and one mean free path for all states. Nothing is fitted. Each face is flat, and was relaxed in r²SCAN in its smallest repeat. All methods share those structures. Faces and their endings were chosen by their geometry, and not by their energies. drift_lost is 0 for a face that keeps every electron's velocity along it, and 1 for a diffuse one, and it passes 1 where electrons are turned back. One minus it is the specularity that gives a thick film the same resistivity under Fuchs' boundary condition on this crystal's own Fermi surface. That isn't the one that the free-electron formula would fit, nor the share that keeps its wavevector. The added resistivity times the thickness is for one such face on a film that is much thicker than the mean free path, and doesn't depend on that path. Both are means over the current's directions in the face, unless one is named. A point defect's cross-section is the rise in drift_lost over the flat bare face's, times the area for each defect. The atoms are frozen. Left out are roughness on scales beyond the cell, any conduction by surface states or by a covering layer itself, collisions while an electron lingers at the face, and a thin film's own quantised bands. This method missed its lab check. The main method differed from 14 measured rises in resistivity of thin single-crystal films, of 6 elemental metals, by a factor of 1.8 on average (all too low), with a guessed roughness or cover and the other face diffuse. In the one magnet it was over fourfold too low. It differed from 12 measured effects of covering or roughening a face by a factor of 2.0 on average, and on differences between one metal's covers did hardly better than predicting none. Nearly all of those measurements are from one laboratory. No compound has a firm check. Earlier calculations of scattering at faces missed too. For adsorbates in eight small cells, a cutoff of 570 eV, a thicker slab and a denser self-consistent mesh each moved drift_lost by at most 1.5%, four times the summed k-points by at most 3% (but one bare face's by 7%), and a deeper and finer relaxation by at most 6%. Cells 1.5 times as wide moved it by at most 3% for four rough faces and by +13% for an oxidised one, and raised four lone adsorbates' cross-sections by 0 to 23%. A smearing of 0.2 eV can itself change a face's reflections. Quantum wave packets, in tight-binding models fitted to DFT, were run on wide unrelaxed films 4 to 10 nm thick, with a lifetime of 15 fs. Their rise over the bulk's resistivity was the following multiple of this model's for the same finite film: 1.07 to 1.4 for rough Cu(111) and Cu(100), 1.4 to 1.6 for rough Rh(111), 1.6 to 2.4 for rough Mo(100), 0.8 to 0.9 for flat Cu(111), 1.2 to 1.3 for flat Rh(111), and 1.6 to 1.9 for flat Mo(100). On flat Cu(100) they gave a rise of 2 to 4%, where this model gives under 0.5%."], "members": [{"member": "AuAl(001), ending in Al that lies 1.02 Å above the next layer, of Au", "r²SCAN": 0.757, "PBEsol": 0.752, "LAK": 0.764, "PBEsol+SOC": 0.744}, {"member": "AuAl(010)", "r²SCAN": 0.23, "PBEsol": 0.238, "LAK": 0.237, "PBEsol+SOC": 0.239}], "agreement": {"margin": 0.02, "all methods": {"on_each_member's_sign": {"agree": 2, "disagree": 0}, "on_each_pair's_order": {"agree": 1, "disagree": 0}}, "PBEsol against r²SCAN": {"on_each_member's_sign": {"agree": 2, "disagree": 0}, "on_each_pair's_order": {"agree": 1, "disagree": 0}, "mean_difference": 0.0015, "mean_absolute_difference_as_percent_of_the_mean_size": 1.3, "mean_absolute_difference_in_changes_between_members_as_percent_of_their_mean_size": 2.5}, "LAK against r²SCAN": {"on_each_member's_sign": {"agree": 2, "disagree": 0}, "on_each_pair's_order": {"agree": 1, "disagree": 0}, "mean_difference": 0.007, "mean_absolute_difference_as_percent_of_the_mean_size": 1.4, "mean_absolute_difference_in_changes_between_members_as_percent_of_their_mean_size": 0.0}, "PBEsol+SOC against r²SCAN": {"on_each_member's_sign": {"agree": 2, "disagree": 0}, "on_each_pair's_order": {"agree": 1, "disagree": 0}, "mean_difference": -0.002, "mean_absolute_difference_as_percent_of_the_mean_size": 2.2, "mean_absolute_difference_in_changes_between_members_as_percent_of_their_mean_size": 4.2}}}, {"quantity": "one face's added resistivity times the film's thickness, in µΩ cm nm", "methods_and_checks": ["Plane-wave PAW DFT in the DFT code gave the probabilities with which the face reflects each Bloch state at the Fermi level of a half-infinite crystal into each other one. Boltzmann's equation then gave what that costs a current along the face, with the crystal's own band velocities and one mean free path for all states. Nothing is fitted. Each face is flat, and was relaxed in r²SCAN in its smallest repeat. All methods share those structures. Faces and their endings were chosen by their geometry, and not by their energies. drift_lost is 0 for a face that keeps every electron's velocity along it, and 1 for a diffuse one, and it passes 1 where electrons are turned back. One minus it is the specularity that gives a thick film the same resistivity under Fuchs' boundary condition on this crystal's own Fermi surface. That isn't the one that the free-electron formula would fit, nor the share that keeps its wavevector. The added resistivity times the thickness is for one such face on a film that is much thicker than the mean free path, and doesn't depend on that path. Both are means over the current's directions in the face, unless one is named. A point defect's cross-section is the rise in drift_lost over the flat bare face's, times the area for each defect. The atoms are frozen. Left out are roughness on scales beyond the cell, any conduction by surface states or by a covering layer itself, collisions while an electron lingers at the face, and a thin film's own quantised bands. This method missed its lab check. The main method differed from 14 measured rises in resistivity of thin single-crystal films, of 6 elemental metals, by a factor of 1.8 on average (all too low), with a guessed roughness or cover and the other face diffuse. In the one magnet it was over fourfold too low. It differed from 12 measured effects of covering or roughening a face by a factor of 2.0 on average, and on differences between one metal's covers did hardly better than predicting none. Nearly all of those measurements are from one laboratory. No compound has a firm check. Earlier calculations of scattering at faces missed too. For adsorbates in eight small cells, a cutoff of 570 eV, a thicker slab and a denser self-consistent mesh each moved drift_lost by at most 1.5%, four times the summed k-points by at most 3% (but one bare face's by 7%), and a deeper and finer relaxation by at most 6%. Cells 1.5 times as wide moved it by at most 3% for four rough faces and by +13% for an oxidised one, and raised four lone adsorbates' cross-sections by 0 to 23%. A smearing of 0.2 eV can itself change a face's reflections. Quantum wave packets, in tight-binding models fitted to DFT, were run on wide unrelaxed films 4 to 10 nm thick, with a lifetime of 15 fs. Their rise over the bulk's resistivity was the following multiple of this model's for the same finite film: 1.07 to 1.4 for rough Cu(111) and Cu(100), 1.4 to 1.6 for rough Rh(111), 1.6 to 2.4 for rough Mo(100), 0.8 to 0.9 for flat Cu(111), 1.2 to 1.3 for flat Rh(111), and 1.6 to 1.9 for flat Mo(100). On flat Cu(100) they gave a rise of 2 to 4%, where this model gives under 0.5%."], "members": [{"member": "AuAl(001), ending in Al that lies 1.02 Å above the next layer, of Au", "r²SCAN": 21.49, "PBEsol": 20.55, "LAK": 21.58, "PBEsol+SOC": 21.59}, {"member": "AuAl(010)", "r²SCAN": 4.71, "PBEsol": 4.78, "LAK": 4.83, "PBEsol+SOC": 5.0}], "agreement": {"margin": 0.3, "all methods": {"on_each_member's_sign": {"agree": 2, "disagree": 0}, "on_each_pair's_order": {"agree": 1, "disagree": 0}}, "PBEsol against r²SCAN": {"on_each_member's_sign": {"agree": 2, "disagree": 0}, "on_each_pair's_order": {"agree": 1, "disagree": 0}, "mean_difference": -0.435, "mean_absolute_difference_as_percent_of_the_mean_size": 3.9, "mean_absolute_difference_in_changes_between_members_as_percent_of_their_mean_size": 6.0}, "LAK against r²SCAN": {"on_each_member's_sign": {"agree": 2, "disagree": 0}, "on_each_pair's_order": {"agree": 1, "disagree": 0}, "mean_difference": 0.105, "mean_absolute_difference_as_percent_of_the_mean_size": 0.8, "mean_absolute_difference_in_changes_between_members_as_percent_of_their_mean_size": 0.2}, "PBEsol+SOC against r²SCAN": {"on_each_member's_sign": {"agree": 2, "disagree": 0}, "on_each_pair's_order": {"agree": 1, "disagree": 0}, "mean_difference": 0.195, "mean_absolute_difference_as_percent_of_the_mean_size": 1.5, "mean_absolute_difference_in_changes_between_members_as_percent_of_their_mean_size": 1.1}}}]}